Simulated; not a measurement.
{"material": "amorphous BeZrO₃ on GaN", "family": "amorphous insulators on GaN and silicon carbide", "design": {"channel": "GaN", "host": "Zr", "guest": "Be", "share": 0.5, "nitrogen": 0}, "what": "one periodic stack of amorphous BeZrO₃ and GaN(0001), with two interfaces", "formula": "Be24Ga120Zr24H18N120O81", "method": "Quenched from the melt with the learned potential PET-MAD, and partly relaxed in r²SCAN with the channel's inner planes held. The barriers use this stack's line-up, HSE06 edges for the channel, and dielectric-dependent PBE0 edges for the vibrating glass. The channel is two mirrored halves, whose backs are capped with hydrogen and face each other across a gap.", "check_against_measurements": {"summary": "Barriers for holes were compared with 18 photoemission values from three groups, mostly of simple oxides on GaN. A change of insulator within one group's values was 0.63 eV off, against 1.03 eV for predicting no change, but among the metal oxides alone it was hardly better than predicting no change. Barriers for electrons failed the same check (1.6 eV off, no better than no change), and oxynitrides, the interface's own dipole and the other properties are unchecked.", "properties": {"barrier for holes": {"bar": "missed, with an error in a change of 0.63 eV, where 0.5 was allowed and predicting no change gives 1.03", "least_change_taken_as_resolved": "0.65 eV"}}, "failed": {"barrier for electrons": "an error in a change of 1.63 eV, against a bar of 0.50 and 1.60 for predicting no change"}}, "known_limit": "Against 12 measured cases on GaN and SiC, ten of this method's conduction edges were within about 0.8 eV, as often high as low. MgO's was about 3 eV too low, and that of an oxide of Al and Ti 1.5 eV too high. So a change in the barrier for electrons between insulators was no better than predicting none.", "caveats": ["By our own rule, a cell is partly crystallised if its cations' strongest Bragg peak is over half a perfect crystal's. Glassy ones have 0.15 to 0.4 of it, and some lie between.", "The hybrid's gaps of these glasses can miss those of real films by about 2 eV either way. Silica's is 9.9 eV against a measured 8.9 (Afanas'ev and Stesmans, 2000), and MgO's barriers on GaN are 2.3 eV for holes and 0.1 for electrons, against a measured 1.2 and 2.8 (Supardan and colleagues, 2019)."], "against_photoemission": "This very pair wasn't compared. In the check's ZrO₂ on GaN, the insulator's conduction edge over the channel's valence edge is 0.32 eV below one group's measured value, and the barrier for holes is 0.75 eV above one group's measured value. This design may miss by another amount.", "quench_ps": 14.7, "partly_crystallised": false, "strongest_bragg_peak_of_the_cations": 0.175, "barriers_ev": {"electrons": 1.624, "holes": 1.276}, "r2scan_gap_at_one_k_point_ev": 2.292, "largest_force_left_ev_angstrom": 0.128, "structure_from_learned_potential": {"lattice_angstrom": [[9.567, 5.524, 0.0], [-9.567, 5.524, 0.0], [0.0, 0.0, 44.24]], "sites_fractional": [["Ga", 0.988, 0.4911, 0.6342], ["Ga", 0.1604, 0.8292, 0.6354], ["Ga", 0.9978, 0.9972, 0.6346], ["Ga", 0.1567, 0.3267, 0.6337], ["Ga", 0.3294, 0.6619, 0.6339], ["Ga", 0.3286, 0.1631, 0.6313], ["Ga", 0.4878, 0.492, 0.6352], ["Ga", 0.6624, 0.8292, 0.6325], ["Ga", 0.4933, 0.9956, 0.6324], ["Ga", 0.6567, 0.3239, 0.6368], ["Ga", 0.8176, 0.6572, 0.6358], ["Ga", 0.8343, 0.1624, 0.6331], ["N", 0.159, 0.6602, 0.621], ["N", 0.3266, 0.9935, 0.6185], ["N", 0.1621, 0.164, 0.6189], ["N", 0.3244, 0.4938, 0.6198], ["N", 0.4948, 0.8298, 0.6193], ["N", 0.4965, 0.331, 0.6195], ["N", 0.6543, 0.6589, 0.6194], ["N", 0.8313, 0.9941, 0.6187], ["N", 0.6648, 0.1633, 0.6207], ["N", 0.821, 0.4939, 0.6206], ["N", 0.9903, 0.8252, 0.6218], ["N", 0.9949, 0.3296, 0.6184], ["Ga", 0.1655, 0.6657, 0.5762], ["Ga", 0.3322, 0.9986, 0.5749], ["Ga", 0.1659, 0.1666, 0.5751], ["Ga", 0.3326, 0.499, 0.5757], ["Ga", 0.4994, 0.8327, 0.5752], ["Ga", 0.5006, 0.3339, 0.5757], ["Ga", 0.6652, 0.6652, 0.5756], ["Ga", 0.8335, 0.9993, 0.5752], ["Ga", 0.667, 0.1673, 0.5759], ["Ga", 0.8311, 0.4993, 0.5763], ["Ga", 0.9986, 0.8323, 0.5765], ["Ga", 0.9996, 0.3331, 0.575], ["N", 0.0, 0.5, 0.561], ["N", 0.1667, 0.8333, 0.561], ["N", 0.0, 0.0, 0.561], ["N", 0.1667, 0.3333, 0.561], ["N", 0.3333, 0.6667, 0.561], ["N", 0.3333, 0.1667, 0.561], ["N", 0.5, 0.5, 0.561], ["N", 0.6667, 0.8333, 0.561], ["N", 0.5, 0.0, 0.561], ["N", 0.6667, 0.3333, 0.561], ["N", 0.8333, 0.6667, 0.561], ["N", 0.8333, 0.1667, 0.561], ["Ga", 0.0, 0.5, 0.5168], ["Ga", 0.1667, 0.8333, 0.5168], ["Ga", 0.0, 0.0, 0.5168], ["Ga", 0.1667, 0.3333, 0.5168], ["Ga", 0.3333, 0.6667, 0.5168], ["Ga", 0.3333, 0.1667, 0.5168], ["Ga", 0.5, 0.5, 0.5168], ["Ga", 0.6667, 0.8333, 0.5168], ["Ga", 0.5, 0.0, 0.5168], ["Ga", 0.6667, 0.3333, 0.5168], ["Ga", 0.8333, 0.6667, 0.5168], ["Ga", 0.8333, 0.1667, 0.5168], ["N", 0.1667, 0.6667, 0.5023], ["N", 0.3333, 1.0, 0.5023], ["N", 0.1667, 0.1667, 0.5023], ["N", 0.3333, 0.5, 0.5023], ["N", 0.5, 0.8333, 0.5023], ["N", 0.5, 0.3333, 0.5023], ["N", 0.6667, 0.6667, 0.5023], ["N", 0.8333, 1.0, 0.5023], ["N", 0.6667, 0.1667, 0.5023], ["N", 0.8333, 0.5, 0.5023], ["N", 0.0, 0.8333, 0.5023], ["N", 1.0, 0.3333, 0.5023], ["Ga", 0.1667, 0.6667, 0.4581], ["Ga", 0.3333, 1.0, 0.4581], ["Ga", 0.1667, 0.1667, 0.4581], ["Ga", 0.3333, 0.5, 0.4581], ["Ga", 0.5, 0.8333, 0.4581], ["Ga", 0.5, 0.3333, 0.4581], ["Ga", 0.6667, 0.6667, 0.4581], ["Ga", 0.8333, 1.0, 0.4581], ["Ga", 0.6667, 0.1667, 0.4581], ["Ga", 0.8333, 0.5, 0.4581], ["Ga", 0.0, 0.8333, 0.4581], ["Ga", 1.0, 0.3333, 0.4581], ["N", 0.0, 0.5, 0.4436], ["N", 0.1667, 0.8333, 0.4436], ["N", 0.0, 0.0, 0.4436], ["N", 0.1667, 0.3333, 0.4436], ["N", 0.3333, 0.6667, 0.4436], ["N", 0.3333, 0.1667, 0.4436], ["N", 0.5, 0.5, 0.4436], ["N", 0.6667, 0.8333, 0.4436], ["N", 0.5, 0.0, 0.4436], ["N", 0.6667, 0.3333, 0.4436], ["N", 0.8333, 0.6667, 0.4436], ["N", 0.8333, 0.1667, 0.4436], ["Ga", 0.0, 0.5, 0.3994], ["Ga", 0.1667, 0.8333, 0.3994], ["Ga", 0.0, 0.0, 0.3994], ["Ga", 0.1667, 0.3333, 0.3994], ["Ga", 0.3333, 0.6667, 0.3994], ["Ga", 0.3333, 0.1667, 0.3994], ["Ga", 0.5, 0.5, 0.3994], ["Ga", 0.6667, 0.8333, 0.3994], ["Ga", 0.5, 0.0, 0.3994], ["Ga", 0.6667, 0.3333, 0.3994], ["Ga", 0.8333, 0.6667, 0.3994], ["Ga", 0.8333, 0.1667, 0.3994], ["N", 0.1667, 0.6667, 0.3849], ["N", 0.3333, 1.0, 0.3849], ["N", 0.1667, 0.1667, 0.3849], ["N", 0.3333, 0.5, 0.3849], ["N", 0.5, 0.8333, 0.3849], ["N", 0.5, 0.3333, 0.3849], ["N", 0.6667, 0.6667, 0.3849], ["N", 0.8333, 1.0, 0.3849], ["N", 0.6667, 0.1667, 0.3849], ["N", 0.8333, 0.5, 0.3849], ["N", 0.0, 0.8333, 0.3849], ["N", 1.0, 0.3333, 0.3849], ["H", 0.3333, 1.0, 0.3619], ["H", 0.1667, 0.1667, 0.3619], ["H", 0.3333, 0.5, 0.3619], ["H", 0.5, 0.8333, 0.3619], ["H", 0.6667, 0.6667, 0.3619], ["H", 0.6667, 0.1667, 0.3619], ["H", 0.8333, 0.5, 0.3619], ["H", 0.0, 0.8333, 0.3619], ["H", 1.0, 0.3333, 0.3619], ["Ga", 0.0073, 0.5041, 0.999], ["Ga", 0.1752, 0.8322, 0.9988], ["Ga", 0.9978, 0.9965, 0.001], ["Ga", 0.1658, 0.3331, 0.998], ["Ga", 0.3367, 0.6679, 0.0034], ["Ga", 0.3338, 0.1644, 0.9988], ["Ga", 0.4979, 0.4971, 0.9979], ["Ga", 0.6645, 0.8319, 0.0028], ["Ga", 0.5043, 0.003, 0.0002], ["Ga", 0.6716, 0.3345, 0.0012], ["Ga", 0.8387, 0.6702, 0.0018], ["Ga", 0.835, 0.1647, 0.0019], ["N", 0.1692, 0.6675, 0.0159], ["N", 0.3362, 0.0002, 0.0146], ["N", 0.1661, 0.1661, 0.0131], ["N", 0.333, 0.4962, 0.0144], ["N", 0.5021, 0.8374, 0.0163], ["N", 0.5017, 0.3328, 0.0133], ["N", 0.6656, 0.6632, 0.0139], ["N", 0.8332, 0.9984, 0.0165], ["N", 0.6704, 0.1683, 0.0152], ["N", 0.8387, 0.5024, 0.0145], ["N", 0.0088, 0.835, 0.0143], ["N", 0.0011, 0.3338, 0.0137], ["Ga", 0.1665, 0.6671, 0.0591], ["Ga", 0.3334, 0.9997, 0.0584], ["Ga", 0.1668, 0.167, 0.0579], ["Ga", 0.3331, 0.4987, 0.0585], ["Ga", 0.5003, 0.8346, 0.0596], ["Ga", 0.4998, 0.3332, 0.058], ["Ga", 0.6657, 0.6653, 0.0586], ["Ga", 0.8334, 1.0, 0.0597], ["Ga", 0.6667, 0.1665, 0.0591], ["Ga", 0.8347, 0.5001, 0.0586], ["Ga", 0.0022, 0.8339, 0.0586], ["Ga", 0.0008, 0.334, 0.0582], ["N", 0.0, 0.5, 0.0732], ["N", 0.1667, 0.8333, 0.0732], ["N", 0.0, 0.0, 0.0732], ["N", 0.1667, 0.3333, 0.0732], ["N", 0.3333, 0.6667, 0.0732], ["N", 0.3333, 0.1667, 0.0732], ["N", 0.5, 0.5, 0.0732], ["N", 0.6667, 0.8333, 0.0732], ["N", 0.5, 0.0, 0.0732], ["N", 0.6667, 0.3333, 0.0732], ["N", 0.8333, 0.6667, 0.0732], ["N", 0.8333, 0.1667, 0.0732], ["Ga", 0.0, 0.5, 0.1174], ["Ga", 0.1667, 0.8333, 0.1174], ["Ga", 0.0, 0.0, 0.1174], ["Ga", 0.1667, 0.3333, 0.1174], ["Ga", 0.3333, 0.6667, 0.1174], ["Ga", 0.3333, 0.1667, 0.1174], ["Ga", 0.5, 0.5, 0.1174], ["Ga", 0.6667, 0.8333, 0.1174], ["Ga", 0.5, 0.0, 0.1174], ["Ga", 0.6667, 0.3333, 0.1174], ["Ga", 0.8333, 0.6667, 0.1174], ["Ga", 0.8333, 0.1667, 0.1174], ["N", 0.1667, 0.6667, 0.1319], ["N", 0.3333, 1.0, 0.1319], ["N", 0.1667, 0.1667, 0.1319], ["N", 0.3333, 0.5, 0.1319], ["N", 0.5, 0.8333, 0.1319], ["N", 0.5, 0.3333, 0.1319], ["N", 0.6667, 0.6667, 0.1319], ["N", 0.8333, 1.0, 0.1319], ["N", 0.6667, 0.1667, 0.1319], ["N", 0.8333, 0.5, 0.1319], ["N", 0.0, 0.8333, 0.1319], ["N", 1.0, 0.3333, 0.1319], ["Ga", 0.1667, 0.6667, 0.1761], ["Ga", 0.3333, 1.0, 0.1761], ["Ga", 0.1667, 0.1667, 0.1761], ["Ga", 0.3333, 0.5, 0.1761], ["Ga", 0.5, 0.8333, 0.1761], ["Ga", 0.5, 0.3333, 0.1761], ["Ga", 0.6667, 0.6667, 0.1761], ["Ga", 0.8333, 1.0, 0.1761], ["Ga", 0.6667, 0.1667, 0.1761], ["Ga", 0.8333, 0.5, 0.1761], ["Ga", 0.0, 0.8333, 0.1761], ["Ga", 1.0, 0.3333, 0.1761], ["N", 0.0, 0.5, 0.1906], ["N", 0.1667, 0.8333, 0.1906], ["N", 0.0, 0.0, 0.1906], ["N", 0.1667, 0.3333, 0.1906], ["N", 0.3333, 0.6667, 0.1906], ["N", 0.3333, 0.1667, 0.1906], ["N", 0.5, 0.5, 0.1906], ["N", 0.6667, 0.8333, 0.1906], ["N", 0.5, 0.0, 0.1906], ["N", 0.6667, 0.3333, 0.1906], ["N", 0.8333, 0.6667, 0.1906], ["N", 0.8333, 0.1667, 0.1906], ["Ga", 0.0, 0.5, 0.2348], ["Ga", 0.1667, 0.8333, 0.2348], ["Ga", 0.0, 0.0, 0.2348], ["Ga", 0.1667, 0.3333, 0.2348], ["Ga", 0.3333, 0.6667, 0.2348], ["Ga", 0.3333, 0.1667, 0.2348], ["Ga", 0.5, 0.5, 0.2348], ["Ga", 0.6667, 0.8333, 0.2348], ["Ga", 0.5, 0.0, 0.2348], ["Ga", 0.6667, 0.3333, 0.2348], ["Ga", 0.8333, 0.6667, 0.2348], ["Ga", 0.8333, 0.1667, 0.2348], ["N", 0.1667, 0.6667, 0.2493], ["N", 0.3333, 1.0, 0.2493], ["N", 0.1667, 0.1667, 0.2493], ["N", 0.3333, 0.5, 0.2493], ["N", 0.5, 0.8333, 0.2493], ["N", 0.5, 0.3333, 0.2493], ["N", 0.6667, 0.6667, 0.2493], ["N", 0.8333, 1.0, 0.2493], ["N", 0.6667, 0.1667, 0.2493], ["N", 0.8333, 0.5, 0.2493], ["N", 0.0, 0.8333, 0.2493], ["N", 1.0, 0.3333, 0.2493], ["H", 0.3333, 1.0, 0.2724], ["H", 0.1667, 0.1667, 0.2724], ["H", 0.3333, 0.5, 0.2724], ["H", 0.5, 0.8333, 0.2724], ["H", 0.6667, 0.6667, 0.2724], ["H", 0.6667, 0.1667, 0.2724], ["H", 0.8333, 0.5, 0.2724], ["H", 0.0, 0.8333, 0.2724], ["H", 1.0, 0.3333, 0.2724], ["O", 0.963, 0.9999, 0.8652], ["O", 0.2108, 0.8243, 0.9567], ["O", 0.0184, 0.1364, 0.9126], ["Zr", 0.4042, 0.3655, 0.8321], ["Zr", 0.8183, 0.7702, 0.8674], ["Be", 0.2107, 0.6708, 0.9477], ["Be", 0.2985, 0.1578, 0.8718], ["O", 0.9271, 0.9512, 0.9619], ["O", 0.2833, 0.2931, 0.723], ["O", 0.1659, 0.0513, 0.7515], ["Zr", 0.6491, 0.0639, 0.8014], ["Be", 0.5011, 0.7796, 0.9475], ["O", 0.523, 0.0021, 0.8409], ["Be", 0.7888, 0.7211, 0.7958], ["O", 0.1283, 0.3147, 0.6763], ["O", 0.7824, 0.1727, 0.7261], ["O", 0.3273, 0.2889, 0.7879], ["Zr", 0.296, 0.7935, 0.7021], ["Be", 0.891, 0.083, 0.8047], ["O", 0.3596, 0.0418, 0.7194], ["O", 0.6851, 0.3411, 0.8483], ["O", 0.6557, 0.8191, 0.8606], ["O", 0.3475, 0.51, 0.8227], ["O", 0.0378, 0.1102, 0.7991], ["O", 0.8107, 0.0986, 0.832], ["Zr", 0.514, 0.9118, 0.8817], ["O", 0.7032, 0.3341, 0.902], ["O", 0.3668, 0.4933, 0.9096], ["O", 0.1628, 0.3357, 0.9556], ["O", 0.4493, 0.0628, 0.7927], ["O", 0.031, 0.0352, 0.6758], ["O", 0.0588, 0.8351, 0.8569], ["Be", 0.6815, 0.4774, 0.8349], ["O", 0.3333, 0.1432, 0.6722], ["Be", 0.3513, 0.6221, 0.9008], ["Be", 0.9899, 0.1487, 0.6884], ["O", 0.3222, 0.1356, 0.9581], ["O", 0.0933, 0.6218, 0.859], ["Zr", 0.2863, 0.9715, 0.7631], ["Zr", 0.1745, 0.5737, 0.7596], ["O", 0.9986, 0.1243, 0.7262], ["O", 0.7401, 0.9163, 0.7298], ["Be", 0.3114, 0.4261, 0.9413], ["Zr", 0.3314, 0.0013, 0.9318], ["O", 0.2033, 0.0378, 0.8977], ["Be", 0.8443, 0.0711, 0.742], ["O", 0.9171, 0.8462, 0.909], ["O", 0.2165, 0.2114, 0.8493], ["O", 0.4491, 0.2851, 0.8726], ["Be", 0.0387, 0.0105, 0.9006], ["Zr", 0.6642, 0.9981, 0.6988], ["Be", 0.0332, 0.4922, 0.9246], ["O", 0.62, 0.6421, 0.7209], ["O", 0.1768, 0.8371, 0.6768], ["O", 0.8319, 0.1329, 0.9596], ["O", 0.3448, 0.661, 0.676], ["Zr", 0.0965, 0.0101, 0.8285], ["O", 0.2903, 0.8585, 0.8896], ["O", 0.5213, 0.0343, 0.9585], ["O", 0.4509, 0.464, 0.677], ["Zr", 0.6137, 0.4556, 0.7031], ["Zr", 0.8819, 0.441, 0.8675], ["O", 0.1396, 0.8871, 0.7989], ["O", 0.2981, 0.0384, 0.8459], ["Be", 0.9333, 0.3748, 0.7916], ["O", 0.4899, 0.8657, 0.7255], ["O", 0.3535, 0.6817, 0.8638], ["O", 0.6403, 0.6888, 0.7881], ["Zr", 0.912, 0.1506, 0.8761], ["O", 0.957, 0.4687, 0.7609], ["Be", 0.4754, 0.3483, 0.7757], ["Zr", 0.6946, 0.179, 0.9311], ["Zr", 0.0189, 0.6946, 0.8203], ["Be", 0.0204, 0.2487, 0.9348], ["O", 0.1466, 0.5802, 0.7118], ["O", 0.5812, 0.3965, 0.8031], ["O", 0.3626, 0.5891, 0.7456], ["O", 0.7576, 0.2704, 0.7877], ["O", 0.5346, 0.8416, 0.7937], ["O", 0.7894, 0.4582, 0.7228], ["Zr", 0.9249, 0.3832, 0.7136], ["Zr", 0.1953, 0.0956, 0.706], ["O", 0.4821, 0.7708, 0.9136], ["Zr", 0.5696, 0.7564, 0.7506], ["O", 0.1874, 0.661, 0.8027], ["O", 0.9257, 0.4319, 0.6723], ["O", 0.6535, 0.8516, 0.9609], ["O", 0.6697, 0.8337, 0.6743], ["Be", 0.4111, 0.0313, 0.8272], ["O", 0.9393, 0.3205, 0.9181], ["O", 0.8491, 0.1342, 0.674], ["O", 0.7072, 0.3449, 0.9597], ["O", 0.7533, 0.6324, 0.6761], ["O", 0.9426, 0.4703, 0.82], ["O", 0.4665, 0.4805, 0.9564], ["O", 0.058, 0.5409, 0.9593], ["O", 0.6606, 0.5815, 0.9084], ["Be", 0.8039, 0.9794, 0.9557], ["O", 0.1108, 0.3781, 0.7361], ["O", 0.8049, 0.0581, 0.7767], ["O", 0.8777, 0.8252, 0.8211], ["O", 0.5095, 0.0799, 0.9042], ["O", 0.556, 0.3733, 0.7465], ["O", 0.492, 0.0005, 0.6752], ["O", 0.851, 0.6273, 0.7872], ["Be", 0.5879, 0.2881, 0.8761], ["O", 0.0118, 0.3498, 0.8604], ["Zr", 0.7713, 0.5152, 0.9305], ["Be", 0.2153, 0.6962, 0.8829], ["Be", 0.694, 0.7236, 0.6911], ["Zr", 0.1617, 0.5082, 0.8326], ["O", 0.7241, 0.0598, 0.8974], ["Be", 0.5138, 0.5315, 0.9214], ["Zr", 0.748, 0.4335, 0.7687], ["O", 0.8338, 0.5967, 0.8507], ["O", 0.5967, 0.2863, 0.6785], ["Zr", 0.2805, 0.4704, 0.7024], ["O", 0.1984, 0.6065, 0.9129], ["O", 0.3553, 0.6912, 0.9626], ["O", 0.94, 0.5574, 0.908], ["O", 0.5907, 0.5572, 0.8438], ["Be", 0.2077, 0.9224, 0.8731], ["Be", 0.4529, 0.1211, 0.687], ["O", 0.2255, 0.7809, 0.7473], ["Zr", 0.5315, 0.7016, 0.8267], ["Be", 0.8988, 0.8223, 0.9431], ["O", 0.0901, 0.3808, 0.7931], ["O", 0.8491, 0.6813, 0.9599], ["Zr", 0.1431, 0.2387, 0.7616]]}, "structure_after_r2scan": {"lattice_angstrom": [[9.567, 5.524, 0.0], [-9.567, 5.524, 0.0], [0.0, 0.0, 44.24]], "sites_fractional": [["Ga", 0.991, 0.4937, 0.6339], ["Ga", 0.1638, 0.8315, 0.635], ["Ga", 0.0007, 0.0004, 0.6348], ["Ga", 0.16, 0.3302, 0.6338], ["Ga", 0.332, 0.6653, 0.6339], ["Ga", 0.3307, 0.1653, 0.6314], ["Ga", 0.4908, 0.4949, 0.6352], ["Ga", 0.6651, 0.8321, 0.6324], ["Ga", 0.4961, 0.999, 0.6325], ["Ga", 0.6591, 0.3272, 0.6368], ["Ga", 0.8212, 0.6609, 0.6355], ["Ga", 0.8371, 0.1649, 0.6327], ["N", 0.1616, 0.6624, 0.6207], ["N", 0.3295, 0.9964, 0.6184], ["N", 0.1647, 0.1669, 0.6189], ["N", 0.3272, 0.4968, 0.6199], ["N", 0.4975, 0.833, 0.6193], ["N", 0.4985, 0.3334, 0.6195], ["N", 0.657, 0.6616, 0.6194], ["N", 0.8341, 0.9962, 0.6185], ["N", 0.6674, 0.1664, 0.6206], ["N", 0.8237, 0.4965, 0.6207], ["N", 0.9936, 0.8284, 0.6217], ["N", 0.9979, 0.332, 0.6183], ["Ga", 0.1659, 0.6661, 0.5761], ["Ga", 0.3326, 0.9991, 0.575], ["Ga", 0.1661, 0.167, 0.5752], ["Ga", 0.3328, 0.4994, 0.5757], ["Ga", 0.4998, 0.8333, 0.5753], ["Ga", 0.5008, 0.3343, 0.5757], ["Ga", 0.6653, 0.6656, 0.5757], ["Ga", 0.834, 0.9995, 0.5751], ["Ga", 0.6673, 0.1677, 0.5759], ["Ga", 0.8313, 0.4994, 0.5763], ["Ga", 0.9988, 0.8326, 0.5765], ["Ga", 0.0002, 0.3334, 0.575], ["N", 0.0, 0.5, 0.561], ["N", 0.1667, 0.8333, 0.561], ["N", 0.0, 0.0, 0.561], ["N", 0.1667, 0.3333, 0.561], ["N", 0.3333, 0.6667, 0.561], ["N", 0.3333, 0.1667, 0.561], ["N", 0.5, 0.5, 0.561], ["N", 0.6667, 0.8333, 0.561], ["N", 0.5, 0.0, 0.561], ["N", 0.6667, 0.3333, 0.561], ["N", 0.8333, 0.6667, 0.561], ["N", 0.8333, 0.1667, 0.561], ["Ga", 0.0, 0.5, 0.5168], ["Ga", 0.1667, 0.8333, 0.5168], ["Ga", 0.0, 0.0, 0.5168], ["Ga", 0.1667, 0.3333, 0.5168], ["Ga", 0.3333, 0.6667, 0.5168], ["Ga", 0.3333, 0.1667, 0.5168], ["Ga", 0.5, 0.5, 0.5168], ["Ga", 0.6667, 0.8333, 0.5168], ["Ga", 0.5, 0.0, 0.5168], ["Ga", 0.6667, 0.3333, 0.5168], ["Ga", 0.8333, 0.6667, 0.5168], ["Ga", 0.8333, 0.1667, 0.5168], ["N", 0.1667, 0.6667, 0.5023], ["N", 0.3333, 1.0, 0.5023], ["N", 0.1667, 0.1667, 0.5023], ["N", 0.3333, 0.5, 0.5023], ["N", 0.5, 0.8333, 0.5023], ["N", 0.5, 0.3333, 0.5023], ["N", 0.6667, 0.6667, 0.5023], ["N", 0.8333, 1.0, 0.5023], ["N", 0.6667, 0.1667, 0.5023], ["N", 0.8333, 0.5, 0.5023], ["N", 0.0, 0.8333, 0.5023], ["N", 1.0, 0.3333, 0.5023], ["Ga", 0.1667, 0.6667, 0.4581], ["Ga", 0.3333, 1.0, 0.4581], ["Ga", 0.1667, 0.1667, 0.4581], ["Ga", 0.3333, 0.5, 0.4581], ["Ga", 0.5, 0.8333, 0.4581], ["Ga", 0.5, 0.3333, 0.4581], ["Ga", 0.6667, 0.6667, 0.4581], ["Ga", 0.8333, 1.0, 0.4581], ["Ga", 0.6667, 0.1667, 0.4581], ["Ga", 0.8333, 0.5, 0.4581], ["Ga", 0.0, 0.8333, 0.4581], ["Ga", 1.0, 0.3333, 0.4581], ["N", 0.0, 0.5, 0.4436], ["N", 0.1667, 0.8333, 0.4436], ["N", 0.0, 0.0, 0.4436], ["N", 0.1667, 0.3333, 0.4436], ["N", 0.3333, 0.6667, 0.4436], ["N", 0.3333, 0.1667, 0.4436], ["N", 0.5, 0.5, 0.4436], ["N", 0.6667, 0.8333, 0.4436], ["N", 0.5, 0.0, 0.4436], ["N", 0.6667, 0.3333, 0.4436], ["N", 0.8333, 0.6667, 0.4436], ["N", 0.8333, 0.1667, 0.4436], ["Ga", 0.0, 0.5, 0.3994], ["Ga", 0.1667, 0.8333, 0.3994], ["Ga", 0.0, 0.0, 0.3994], ["Ga", 0.1667, 0.3333, 0.3994], ["Ga", 0.3333, 0.6667, 0.3994], ["Ga", 0.3333, 0.1667, 0.3994], ["Ga", 0.5, 0.5, 0.3994], ["Ga", 0.6667, 0.8333, 0.3994], ["Ga", 0.5, 0.0, 0.3994], ["Ga", 0.6667, 0.3333, 0.3994], ["Ga", 0.8333, 0.6667, 0.3994], ["Ga", 0.8333, 0.1667, 0.3994], ["N", 0.1667, 0.6667, 0.3849], ["N", 0.3333, 1.0, 0.3849], ["N", 0.1667, 0.1667, 0.3849], ["N", 0.3333, 0.5, 0.3849], ["N", 0.5, 0.8333, 0.3849], ["N", 0.5, 0.3333, 0.3849], ["N", 0.6667, 0.6667, 0.3849], ["N", 0.8333, 1.0, 0.3849], ["N", 0.6667, 0.1667, 0.3849], ["N", 0.8333, 0.5, 0.3849], ["N", 0.0, 0.8333, 0.3849], ["N", 1.0, 0.3333, 0.3849], ["H", 0.3333, 1.0, 0.3619], ["H", 0.1667, 0.1667, 0.3619], ["H", 0.3333, 0.5, 0.3619], ["H", 0.5, 0.8333, 0.3619], ["H", 0.6667, 0.6667, 0.3619], ["H", 0.6667, 0.1667, 0.3619], ["H", 0.8333, 0.5, 0.3619], ["H", 0.0, 0.8333, 0.3619], ["H", 1.0, 0.3333, 0.3619], ["Ga", 0.0088, 0.5061, 0.999], ["Ga", 0.1762, 0.8336, 0.9988], ["Ga", 0.9983, 0.9979, 0.001], ["Ga", 0.1683, 0.3354, 0.9978], ["Ga", 0.3379, 0.6694, 0.0034], ["Ga", 0.3343, 0.1656, 0.9987], ["Ga", 0.5005, 0.499, 0.9978], ["Ga", 0.6649, 0.8323, 0.0031], ["Ga", 0.5047, 0.0047, 0.0002], ["Ga", 0.6728, 0.3363, 0.0011], ["Ga", 0.8401, 0.6718, 0.0014], ["Ga", 0.8345, 0.1657, 0.002], ["N", 0.1708, 0.6693, 0.016], ["N", 0.3368, 0.0017, 0.0146], ["N", 0.1668, 0.1678, 0.013], ["N", 0.3354, 0.4982, 0.0142], ["N", 0.5032, 0.839, 0.0164], ["N", 0.5026, 0.334, 0.0131], ["N", 0.6674, 0.6644, 0.014], ["N", 0.8338, 0.9994, 0.0165], ["N", 0.6707, 0.1701, 0.0153], ["N", 0.8402, 0.5044, 0.0144], ["N", 0.0096, 0.8365, 0.0142], ["N", 0.0026, 0.3351, 0.0134], ["Ga", 0.1667, 0.6674, 0.0591], ["Ga", 0.3335, 0.9999, 0.0583], ["Ga", 0.1669, 0.1673, 0.0578], ["Ga", 0.3334, 0.4989, 0.0584], ["Ga", 0.5003, 0.8349, 0.0596], ["Ga", 0.4999, 0.3334, 0.0579], ["Ga", 0.666, 0.6654, 0.0586], ["Ga", 0.8335, 0.0001, 0.0597], ["Ga", 0.6668, 0.1667, 0.0591], ["Ga", 0.8348, 0.5006, 0.0585], ["Ga", 0.0023, 0.8341, 0.0585], ["Ga", 0.0011, 0.3342, 0.0581], ["N", 0.0, 0.5, 0.0732], ["N", 0.1667, 0.8333, 0.0732], ["N", 0.0, 0.0, 0.0732], ["N", 0.1667, 0.3333, 0.0732], ["N", 0.3333, 0.6667, 0.0732], ["N", 0.3333, 0.1667, 0.0732], ["N", 0.5, 0.5, 0.0732], ["N", 0.6667, 0.8333, 0.0732], ["N", 0.5, 0.0, 0.0732], ["N", 0.6667, 0.3333, 0.0732], ["N", 0.8333, 0.6667, 0.0732], ["N", 0.8333, 0.1667, 0.0732], ["Ga", 0.0, 0.5, 0.1174], ["Ga", 0.1667, 0.8333, 0.1174], ["Ga", 0.0, 0.0, 0.1174], ["Ga", 0.1667, 0.3333, 0.1174], ["Ga", 0.3333, 0.6667, 0.1174], ["Ga", 0.3333, 0.1667, 0.1174], ["Ga", 0.5, 0.5, 0.1174], ["Ga", 0.6667, 0.8333, 0.1174], ["Ga", 0.5, 0.0, 0.1174], ["Ga", 0.6667, 0.3333, 0.1174], ["Ga", 0.8333, 0.6667, 0.1174], ["Ga", 0.8333, 0.1667, 0.1174], ["N", 0.1667, 0.6667, 0.1319], ["N", 0.3333, 1.0, 0.1319], ["N", 0.1667, 0.1667, 0.1319], ["N", 0.3333, 0.5, 0.1319], ["N", 0.5, 0.8333, 0.1319], ["N", 0.5, 0.3333, 0.1319], ["N", 0.6667, 0.6667, 0.1319], ["N", 0.8333, 1.0, 0.1319], ["N", 0.6667, 0.1667, 0.1319], ["N", 0.8333, 0.5, 0.1319], ["N", 0.0, 0.8333, 0.1319], ["N", 1.0, 0.3333, 0.1319], ["Ga", 0.1667, 0.6667, 0.1761], ["Ga", 0.3333, 1.0, 0.1761], ["Ga", 0.1667, 0.1667, 0.1761], ["Ga", 0.3333, 0.5, 0.1761], ["Ga", 0.5, 0.8333, 0.1761], ["Ga", 0.5, 0.3333, 0.1761], ["Ga", 0.6667, 0.6667, 0.1761], ["Ga", 0.8333, 1.0, 0.1761], ["Ga", 0.6667, 0.1667, 0.1761], ["Ga", 0.8333, 0.5, 0.1761], ["Ga", 0.0, 0.8333, 0.1761], ["Ga", 1.0, 0.3333, 0.1761], ["N", 0.0, 0.5, 0.1906], ["N", 0.1667, 0.8333, 0.1906], ["N", 0.0, 0.0, 0.1906], ["N", 0.1667, 0.3333, 0.1906], ["N", 0.3333, 0.6667, 0.1906], ["N", 0.3333, 0.1667, 0.1906], ["N", 0.5, 0.5, 0.1906], ["N", 0.6667, 0.8333, 0.1906], ["N", 0.5, 0.0, 0.1906], ["N", 0.6667, 0.3333, 0.1906], ["N", 0.8333, 0.6667, 0.1906], ["N", 0.8333, 0.1667, 0.1906], ["Ga", 0.0, 0.5, 0.2348], ["Ga", 0.1667, 0.8333, 0.2348], ["Ga", 0.0, 0.0, 0.2348], ["Ga", 0.1667, 0.3333, 0.2348], ["Ga", 0.3333, 0.6667, 0.2348], ["Ga", 0.3333, 0.1667, 0.2348], ["Ga", 0.5, 0.5, 0.2348], ["Ga", 0.6667, 0.8333, 0.2348], ["Ga", 0.5, 0.0, 0.2348], ["Ga", 0.6667, 0.3333, 0.2348], ["Ga", 0.8333, 0.6667, 0.2348], ["Ga", 0.8333, 0.1667, 0.2348], ["N", 0.1667, 0.6667, 0.2493], ["N", 0.3333, 1.0, 0.2493], ["N", 0.1667, 0.1667, 0.2493], ["N", 0.3333, 0.5, 0.2493], ["N", 0.5, 0.8333, 0.2493], ["N", 0.5, 0.3333, 0.2493], ["N", 0.6667, 0.6667, 0.2493], ["N", 0.8333, 1.0, 0.2493], ["N", 0.6667, 0.1667, 0.2493], ["N", 0.8333, 0.5, 0.2493], ["N", 0.0, 0.8333, 0.2493], ["N", 1.0, 0.3333, 0.2493], ["H", 0.3333, 1.0, 0.2724], ["H", 0.1667, 0.1667, 0.2724], ["H", 0.3333, 0.5, 0.2724], ["H", 0.5, 0.8333, 0.2724], ["H", 0.6667, 0.6667, 0.2724], ["H", 0.6667, 0.1667, 0.2724], ["H", 0.8333, 0.5, 0.2724], ["H", 0.0, 0.8333, 0.2724], ["H", 1.0, 0.3333, 0.2724], ["O", 0.9705, 0.0083, 0.8653], ["O", 0.2132, 0.8281, 0.9567], ["O", 0.0319, 0.1472, 0.9121], ["Zr", 0.4136, 0.3758, 0.8325], ["Zr", 0.8234, 0.7761, 0.8677], ["Be", 0.2132, 0.6754, 0.948], ["Be", 0.3085, 0.1657, 0.8716], ["O", 0.9292, 0.9563, 0.9617], ["O", 0.2941, 0.3048, 0.7235], ["O", 0.1758, 0.0623, 0.7518], ["Zr", 0.6595, 0.0746, 0.8018], ["Be", 0.5034, 0.7835, 0.9479], ["O", 0.5307, 0.0085, 0.8411], ["Be", 0.7984, 0.7307, 0.7963], ["O", 0.1371, 0.3208, 0.6765], ["O", 0.7959, 0.1841, 0.7253], ["O", 0.3389, 0.3021, 0.788], ["Zr", 0.3049, 0.8024, 0.7025], ["Be", 0.9007, 0.0922, 0.8046], ["O", 0.3666, 0.0489, 0.7194], ["O", 0.6935, 0.3506, 0.848], ["O", 0.6611, 0.8273, 0.8609], ["O", 0.358, 0.5215, 0.8231], ["O", 0.0469, 0.1172, 0.7989], ["O", 0.8212, 0.1084, 0.8319], ["Zr", 0.5202, 0.9179, 0.8819], ["O", 0.7109, 0.3383, 0.9018], ["O", 0.3757, 0.5017, 0.9093], ["O", 0.1752, 0.3447, 0.9552], ["O", 0.4585, 0.0718, 0.793], ["O", 0.0385, 0.0418, 0.6758], ["O", 0.0666, 0.8429, 0.8567], ["Be", 0.691, 0.4877, 0.8352], ["O", 0.3375, 0.148, 0.6723], ["Be", 0.3569, 0.6294, 0.901], ["Be", 0.9974, 0.1561, 0.6882], ["O", 0.3241, 0.1397, 0.9579], ["O", 0.0999, 0.6292, 0.8593], ["Zr", 0.2945, 0.9808, 0.7636], ["Zr", 0.185, 0.584, 0.7601], ["O", 0.0101, 0.1348, 0.7261], ["O", 0.7515, 0.9276, 0.7295], ["Be", 0.3239, 0.4341, 0.9411], ["Zr", 0.3347, 0.0053, 0.9319], ["O", 0.2112, 0.0459, 0.8972], ["Be", 0.8555, 0.0825, 0.7418], ["O", 0.9252, 0.8543, 0.9089], ["O", 0.2265, 0.2204, 0.849], ["O", 0.4587, 0.2939, 0.8726], ["Be", 0.0476, 0.0188, 0.9002], ["Zr", 0.6744, 0.0079, 0.6988], ["Be", 0.0377, 0.4971, 0.925], ["O", 0.6298, 0.6523, 0.7208], ["O", 0.1858, 0.8393, 0.676], ["O", 0.8208, 0.1282, 0.9602], ["O", 0.3496, 0.6676, 0.6758], ["Zr", 0.1037, 0.0184, 0.829], ["O", 0.2952, 0.8647, 0.8897], ["O", 0.5204, 0.0347, 0.9586], ["O", 0.4586, 0.4732, 0.6771], ["Zr", 0.6222, 0.4643, 0.7035], ["Zr", 0.8896, 0.4499, 0.8673], ["O", 0.1473, 0.8969, 0.7988], ["O", 0.3067, 0.0461, 0.846], ["Be", 0.9433, 0.3853, 0.7917], ["O", 0.5005, 0.8746, 0.7252], ["O", 0.3571, 0.6877, 0.8647], ["O", 0.65, 0.6973, 0.7879], ["Zr", 0.9191, 0.1585, 0.8765], ["O", 0.9677, 0.4812, 0.7613], ["Be", 0.4876, 0.3629, 0.7762], ["Zr", 0.6963, 0.1814, 0.9315], ["Zr", 0.0296, 0.7041, 0.8205], ["Be", 0.0423, 0.2647, 0.9329], ["O", 0.1552, 0.5887, 0.7124], ["O", 0.5933, 0.4099, 0.8033], ["O", 0.3731, 0.6006, 0.7454], ["O", 0.7672, 0.2804, 0.7873], ["O", 0.5472, 0.8533, 0.7934], ["O", 0.7985, 0.468, 0.7229], ["Zr", 0.9367, 0.3966, 0.7141], ["Zr", 0.202, 0.1071, 0.7064], ["O", 0.4877, 0.778, 0.9141], ["Zr", 0.581, 0.7673, 0.7506], ["O", 0.1979, 0.6706, 0.8032], ["O", 0.9363, 0.4379, 0.6724], ["O", 0.6544, 0.8487, 0.9612], ["O", 0.6749, 0.8397, 0.6742], ["Be", 0.42, 0.0393, 0.8274], ["O", 0.9505, 0.327, 0.9189], ["O", 0.8564, 0.1373, 0.6731], ["O", 0.7085, 0.3478, 0.9596], ["O", 0.7603, 0.6395, 0.6759], ["O", 0.9516, 0.4789, 0.82], ["O", 0.4773, 0.4865, 0.9558], ["O", 0.0605, 0.5463, 0.9595], ["O", 0.6699, 0.5904, 0.9075], ["Be", 0.8026, 0.9798, 0.9564], ["O", 0.1206, 0.3881, 0.7365], ["O", 0.8153, 0.0698, 0.7765], ["O", 0.881, 0.8349, 0.8217], ["O", 0.514, 0.0846, 0.9046], ["O", 0.5661, 0.3853, 0.7469], ["O", 0.4997, 0.0086, 0.6752], ["O", 0.8636, 0.6402, 0.7874], ["Be", 0.5972, 0.2971, 0.8759], ["O", 0.0181, 0.3571, 0.8606], ["Zr", 0.7755, 0.5188, 0.9304], ["Be", 0.2215, 0.703, 0.8832], ["Be", 0.7009, 0.7307, 0.6908], ["Zr", 0.1699, 0.5167, 0.8331], ["O", 0.7306, 0.0677, 0.8973], ["Be", 0.5235, 0.5405, 0.9209], ["Zr", 0.7586, 0.4453, 0.7692], ["O", 0.8422, 0.6054, 0.8504], ["O", 0.6018, 0.2946, 0.6785], ["Zr", 0.2888, 0.4796, 0.7028], ["O", 0.2031, 0.6128, 0.9132], ["O", 0.3572, 0.6943, 0.9627], ["O", 0.945, 0.5624, 0.9081], ["O", 0.6011, 0.5682, 0.844], ["Be", 0.2148, 0.9301, 0.8732], ["Be", 0.4577, 0.127, 0.6873], ["O", 0.2353, 0.7904, 0.7475], ["Zr", 0.5425, 0.7121, 0.8264], ["Be", 0.9044, 0.8281, 0.9429], ["O", 0.0988, 0.3893, 0.7934], ["O", 0.8531, 0.6856, 0.9595], ["Zr", 0.1534, 0.249, 0.7623]]}, "definitions": "The barrier for holes is the channel's valence edge less the insulator's, and that for electrons is the insulator's conduction edge less the channel's. By our own rule, the glass's valence edge passes over one filled level for every 20 anions, which in oxides usually puts it 0.2 to 0.7 eV under the highest, and with nitrogen can put it further. Its conduction edge passes over up to as many empty levels that are spread over fewer than ten atoms.", "run_times": ["r²SCAN and HSE06 on the channel's crystal (4 atoms): 11 s on 16 vCPUs (Intel Xeon).", "melt, quench and vibrations of the glass with PET-MAD, 6 runs (115 atoms): 1,049 to 3,280 s each on 4 vCPUs (AMD EPYC, Intel Xeon).", "r²SCAN relaxation of the glass in the DFT code, 6 runs (115 atoms): 118 to 645 s each on 16 vCPUs (AMD EPYC, Intel Xeon).", "levels of the glass in the DFT code, once with HSE06 and twice with dielectric-dependent PBE0, 6 runs (115 atoms): 189 to 731 s each on 16 vCPUs (AMD EPYC, Intel Xeon).", "melt and quench of the insulator on the channel with PET-MAD, 10 runs (297 atoms): 646 to 1,842 s each on 16 vCPUs (AMD EPYC, Intel Xeon).", "r²SCAN relaxation of the stack in the DFT code, 10 runs (387 atoms): 262 to 684 s each on 16 vCPUs (AMD EPYC, Intel Xeon)."]}